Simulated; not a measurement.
{"formula": "Mg(OH)2", "space_group": "P-3m1", "property": "the elastic constants, and the bulk, shear and Young's moduli, in a hybrid", "method": {"name": "small strains in a hybrid, starting from the crystal as relaxed in B3LYP", "program": "dft", "run_in": "B3LYP", "as_run": ["The DFT code strained the relaxed crystal in B3LYP. Its stresses are corrected for a coarse k-mesh by runs of r²SCAN."], "by_quantity": ["bulk modulus: B3LYP, Hill's mean"], "in_general": "The crystal is strained slightly along each independent direction, in the hybrid that relaxed it and its own magnetic order. Each cell's atoms are relaxed on a coarse k-mesh, and r²SCAN's change of stress on a fine one corrects for that, except in a magnetic or correlated insulator, or where a strain nearly closes r²SCAN's gap. The moduli are Hill's means at 0 K. The DFT code relaxes the crystal and each strained cell's atoms, and gives the stresses. Our own scripts combine them and fit the constants."}, "notes": ["The DFT code strained the relaxed crystal in B3LYP. Its stresses are corrected for a coarse k-mesh by runs of r²SCAN."], "caution": "Some of these results are doubtful; see the notes after them.", "structure": {"cell": {"a": 3.168, "c": 4.952}, "sites": [["Mg", "1a", 0, 0, 0], ["O", "2d", "1/3", "2/3", 0.2092], ["H", "2d", "1/3", "2/3", 0.4023]], "relaxed_in": "B3LYP", "starting_structure": "a measured one from the Crystallography Open Database"}, "values": {"bulk_modulus_in_GPa": 35, "shear_modulus_in_GPa": 29, "Young's_modulus_in_GPa": 69}, "notes_on_the_results": {"notes": ["Elastic constants in GPa (atoms relaxed under strains of about 1%, x along a and y in the plane of a and b): C₁₁ = 154, C₁₂ = 43.3, C₁₃ = 5.5, C₃₃ = 25.0, C₄₄ = 15.8, C₁₄ = 0.6.", "A polycrystal, by Hill's mean: bulk modulus 35.3 GPa, shear modulus 29.2 GPa, Young's modulus 68.6 GPa, Poisson's ratio 0.18. The crystal is so anisotropic that the mean is only a rough guide, since Reuss's and Voigt's bounds put the bulk modulus between 21.6 and 49.0 GPa and the shear modulus between 22.4 and 35.9 GPa.", "Held at the hybrid's lattice and not its own, and with its atoms relaxed, r²SCAN gives a bulk modulus of 30.5 GPa and a shear modulus of 28.7 GPa."]}, "run_times": {"this_calculation": ["r²SCAN relaxation in a fixed cell for the elastic constants, 5 runs (5 atoms, 450 k-points): from 5 s (3 steps) to 14 s (6 steps) on 4 vCPUs (AMD EPYC), summing to 53 s.", "B3LYP relaxation in a fixed cell for the elastic constants, 4 runs (5 atoms, 100 k-points, 2 steps): 6 to 20 s each on 16 vCPUs, summing to 53 s.", "r²SCAN single point for the elastic constants, 8 runs (5 atoms): from 1 s (100 k-points) to 2 s (450 k-points) on 4 vCPUs (AMD EPYC), summing to 12 s.", "Together these used 18 vCPU-minutes."]}}